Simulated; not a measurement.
{"formula": "NiPt", "space_group": "Cmmm", "property": "relaxed structure and formation energy", "method": {"name": "r²SCAN", "program": "dft", "known_error": "On magnetic metals in our tests, it missed measured formation enthalpies by 0.08 eV per atom and volumes by 2% on average. Its competing phases and elements may have used any of our builds. Put on one zero, their energies agreed within 0.13 meV per atom in nine of ten, but about one magnetic run in fifty ended in another state."}, "notes": ["A learned potential took the relaxation's first steps, and DFT finished it. No distortion of lower symmetry was looked for, except any that an order of spins or orbitals brings, so the crystal may be unstable against one.", "The values with spin–orbit coupling rest on a further run, with no atom moved and the spins started along c. All the others leave it out.", "The hull is built from a list of measured and predicted phases of these elements, in the same method. Most of those were relaxed by a learned potential and then loosely by DFT, which in a few left the potential's cell as it was.", "In our tests the cohesive energies of 22 transition metals missed by 0.4 eV per atom on average, and a compound carries its elements' errors in proportion.", "The states at the Fermi level are averaged over about 0.1 eV.", "A label such as Ni1 counts that element's sites, in the structure's order.", "The formation energy is relative to ferromagnetic fcc Ni and fcc Pt.", "r²SCAN can give a metal moments that are too large, or that the real one lacks, and can choose the wrong order."], "structure": {"cell": {"a": 7.452, "b": 10.582, "c": 2.696}, "sites": [["Ni", "4g", 0.2367, 0, 0], ["Ni", "4j", 0, 0.116, 0.5], ["Pt", "4e", 0.25, 0.25, 0], ["Pt", "4j", 0, 0.3771, 0.5]], "relaxed_in": "r²SCAN", "before_relaxation": {"source": "a calculated one from the Alexandria database", "space_group": "Cmmm", "cell": {"a": 7.526, "b": 10.702, "c": 2.705}, "sites": [["Ni", "4g", 0.2361, 0, 0], ["Ni", "4j", 0, 0.1171, 0.5], ["Pt", "4e", 0.25, 0.25, 0], ["Pt", "4j", 0, 0.3779, 0.5]]}}, "values": {"formation_energy_eV_per_atom": -0.027, "energy_above_hull_meV_per_atom": 105, "cohesive_energy_eV_per_atom": 5.19, "band_gap_eV": 0.0, "states_at_fermi_level_per_eV_per_atom": 1.09, "unenhanced_sommerfeld_coefficient_mJ_per_K2_per_mol_of_atoms": 2.57, "density_g_per_cm3": 15.86, "volume_Å3_per_atom": 13.29, "magnetic_order": "ferromagnetic", "kind_of_order_is_decided_in_this_method": true, "net_moment_μB_per_formula_unit": 1.18, "formation_energy_with_spin_orbit_eV_per_atom": -0.021, "band_gap_with_spin_orbit_eV": 0.0, "states_at_fermi_level_with_spin_orbit_per_eV_per_atom": 1.13, "dimensions_of_bonding": 3, "is_polar": false, "nearest_neighbours_Å": {"Ni–Ni": 2.45, "Pt–Pt": 2.6, "Ni–Pt": 2.65}, "neighbours": {"Ni1": "6 Ni (4 at 2.54 and 2 at 2.70 Å) and 6 Pt (2 at 2.65 and 4 at 2.71 Å) [cuboctahedron]", "Ni2": "7 Ni (1 at 2.45, 4 at 2.54 and 2 at 2.70 Å) and 5 Pt (4 at 2.70 and 1 at 2.76 Å) [cuboctahedron]", "Pt1": "6 Ni (2 at 2.65 and 4 at 2.70 Å) and 6 Pt (4 at 2.66 and 2 at 2.70 Å) [cuboctahedron]", "Pt2": "7 Pt (1 at 2.60, 4 at 2.66 and 2 at 2.70 Å) and 5 Ni (4 at 2.71 and 1 at 2.76 Å) [cuboctahedron]"}, "lowest_mixture_of_other_formulas": [{"formula": "Ni4Pt3", "space_group": "Immm", "share_of_atoms": 0.636, "formation_energy_eV_per_atom": -0.113, "structure_is_from": "Alexandria"}, {"formula": "Ni3Pt5", "space_group": "P4/mmm", "share_of_atoms": 0.364, "formation_energy_eV_per_atom": -0.125, "structure_is_from": "Alexandria"}], "energy_above_that_mixture_meV_per_atom": 91}, "measured": ["Measured on Pt0.5Ni0.5 (alloy, disordered fcc, Fm-3m): Sommerfeld coefficient 12.81 mJ/(K²·mol of atoms) (polycrystal, disordered, low-temperature specific heat).", "Measured on Pt0.5Ni0.5 (alloy, disordered fcc, Fm-3m): band gap 0 eV (a metal, no gap).", "Measured on NiPt (P4/mmm): formation enthalpy -19 kJ/mol (298 K, calorimetry).", "Measured on Ni0.5Pt0.5 (alloy, Fm-3m): saturation moment per atom 0.22 μB (average moment per atom).", "Measured on NiPt (disordered, Fm-3m): saturation moment per atom 0.25 μB (disordered, vibrating sample magnetometer)."], "notes_on_the_results": {"notes": ["The crystal lies 105 meV per atom above another structure of this formula, one from the Materials Project in space group P4/mmm. That structure has a formation energy of −0.132 eV per atom and 13.1 Å³ per atom, and is listed with 2 atoms in its primitive cell. On its own mesh of k-points, that structure's gap is zero in r²SCAN. The Materials Project or the COD lists a sample in that space group."]}, "run_times": {"relaxation_and_ground_state": ["The learned potential PET-OMat, first guess at the structure, which DFT may not use (8 atoms): 11 s on 4 vCPUs (Intel Xeon).", "r²SCAN single point, 9 runs (8 atoms): from 15 s (432 k-points, light settings) to 56 s (640 k-points, spin-polarised, light settings) on 4 vCPUs (Intel Xeon), summing to 5.0 min.", "r²SCAN single point, 22 runs (spin-polarised): from 12 s (16 atoms, 216 k-points, light settings) to 1.8 min (32 atoms, 128 k-points, light settings) on 16 vCPUs, summing to 13 min.", "r²SCAN relaxation, 5 runs (spin-polarised): from 11 s (8 atoms, 350 k-points, 5 steps) to 85 s (16 atoms, 192 k-points, 5 steps) on 16 vCPUs, summing to 3.5 min.", "r²SCAN single point (16 atoms, 256 k-points, spin-polarised, light settings): 52 s on 16 vCPUs (AMD EPYC).", "r²SCAN single point with band energies (8 atoms, 864 k-points, bands at 347 k-points, spin-polarised): 21 s on 16 vCPUs (AMD EPYC).", "r²SCAN single point with density of states (8 atoms, 231 k-points, 1,848-point k-mesh for the density of states, spin-polarised): 16 s on 16 vCPUs (AMD EPYC).", "r²SCAN+SOC single point with density of states (8 atoms, 231 k-points, 1,848-point k-mesh for the density of states): 87 s on 16 vCPUs (Intel Xeon).", "Together these used 5.5 vCPU-hours."]}}